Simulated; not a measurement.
{"formula": "SrNiPdSn2", "space_group": "I-4m2", "property": "plasma frequency and Fermi velocity", "method": {"name": "r²SCAN", "program": "The DFT code and BoltzTraP2 26.3.1", "known_error": "In our tests on 28 metals, its plasma frequencies missed the measured ones by 13% in the median and were mostly too high, most of all in the magnets Fe and FeSn, at 1.7 and 2.6 times the measured."}, "notes": ["BoltzTraP2 interpolated the bands from 399 irreducible k-points. The sums over the Fermi surface are at 300 K, without spin–orbit coupling. The plasma frequency is Drude's, unscreened. All electrons are taken to have one mean free path λ, which isn't calculated. Correlations that make electrons heavier are left out."], "values": {"plasma_frequency_eV": 5.08, "rms_fermi_velocity_1e5_m_per_s": 6.21, "resistivity_times_mean_free_path_1e-16_ohm_m2": 12.3, "lowest_plasma_frequency_eV": 4.97, "highest_plasma_frequency_eV": 5.14, "resistivity_times_mean_free_path_along_best_axis_1e-16_ohm_m2": 11.4, "resistivity_times_mean_free_path_along_worst_axis_1e-16_ohm_m2": 14.4}, "structure": {"cell": {"a": 4.588, "c": 10.832}, "sites": [["Sr", "2a", 0, 0, 0], ["Ni", "2c", 0, 0.5, 0.25], ["Pd", "2d", 0, 0.5, 0.75], ["Sn", "4e", 0, 0, 0.3617]], "relaxed_in": "r²SCAN", "starting_structure": "a calculated one from the Alexandria database"}, "ground_state": {"method": "r²SCAN", "program": "dft", "energy_above_hull_meV_per_atom": 56, "magnetic_order": "none"}, "notes_on_the_results": {"notes": ["The plasma frequency is 5.14 eV in the ab plane and 4.97 along c, with a root mean square of 5.08. On their own k-mesh, these sums have 0.58 states per eV and atom at the Fermi level.", "The resistivity times λ is 11.4 × 10⁻¹⁶ Ω m² in the ab plane and 14.4 along c, with a harmonic mean of 12.3."]}, "run_times": {"this_property": ["r²SCAN single point with band energies, 4 runs (5 atoms, 400 k-points): from 21 s (bands at 66 k-points) to 40 s (bands at 320 k-points) on 4 vCPUs (AMD EPYC), summing to 2.0 min.", "r²SCAN single point with band energies (5 atoms, 400 k-points, bands at 399 k-points): 14 s on 16 vCPUs (AMD EPYC).", "BoltzTraP2, band interpolation and Boltzmann transport, 3 runs (5 atoms, 4 bands): from 7 s (180 irreducible k-points) to 8 s (399 irreducible k-points) on 4 vCPUs (Intel Xeon), summing to 23 s.", "Together these used 13 vCPU-minutes."]}}